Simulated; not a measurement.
{"film": "amorphous Ga–Zn oxide (Ga:Zn = 1:1)", "defect": "an oxygen vacancy", "method": "Plane-wave PAW DFT in VASP 6.6.1, with the potentials In_d, Ga_d_GW, Zn, O and H, at 450 eV, in a periodic amorphous cell of about 72 metal atoms, made self-consistent at the one k-point (¼, ¼, ¼). Each run begins with a rough one in PBEsol, which in a charged cell gives a BRMIX warning, as it starts from neutral atoms. Every run is a single point at a structure that r²SCAN relaxed in our DFT code, in a cell that a learned potential had quenched. A defect's structure is a minimum from a search about one site. It needn't be the lowest there, nor its charge the stable one. The cell has one defect for about 100 O, and a uniform background cancels any charge. Its O are matched to the perfect film's by the least movement, which also names any vacant site, and a distance from the defect is from the nearest of that site and its H. r²SCAN and LAK are meta-GGAs, and HSE06 is a screened hybrid. A quadrupole coupling, as NMR sees it, is C_Q = eQV_zz/h, where V_zz is the largest principal value in size of the electric field gradient at the nucleus, with the atoms at rest and no spin. η is that tensor's asymmetry, from 0 to 1, and near 1 the sign of C_Q means little. Q is 2.85783 for ²H, −25.58 for ¹⁷O, 772 for ¹¹⁵In, 107 for ⁷¹Ga and 122 for ⁶⁷Zn, in mb (Pyykkö, Mol. Phys. 116, 1328, 2018), the last good to 8%. The cores are frozen, so their polarisation is left out. The atoms described are any H, any hydroxyl's O, the nearest metal to any H on metal and, where electrons are trapped, the nearby metal or pair of metals whose spheres gain most s electrons in r²SCAN. Beside an H, those must also match the metals that hold the electrons in our DFT code. If that leaves no O or no metal, the most changed one is added, which is that within 4 Å whose 1s level the defect moves most, up or down. In, Ga and Zn count as bonded to O within 2.65, 2.35 and 2.5 Å, and to H within 2.45, 2.2 and 2.25, and H to O within 1.3.", "film's_making": "The film is modelled by 8 cubic, periodic and stoichiometric cells of 162 atoms, with no surface and no hydrogen of their own. A learned potential cooled each from a melt, at 10 K/ps from 1,900 to 700 K, at no pressure. r²SCAN relaxed the cells to zero pressure, though a cube keeps a shear stress of about 1 GPa, and aged them: it put a vacancy (neutral, and +2) or a proton at each O, or a hydride beside each metal atom, relaxed, undid that and relaxed again, and kept any form that was over 0.04 eV lower with no O–O or metal–metal bond. A wider search can still find lower ones. A sputtered or ALD film isn't made so, and its structure may differ.", "known_errors": "Against PySCF's r²SCAN with all electrons in 11 small molecules, the gradients at In, Ga and Zn were on average 10 to 12% too small with the usual potentials, and 2 to 4% with semicore ones, which free the next s and p shells. With either they were about 4% too small at O, and 3% too large at H. In four cells of amorphous InGaZnO₄, semicore potentials raised In's by 10%, Ga's by 9% and Zn's by 4%. No value here is corrected for that. In five defects' cells with the usual potentials, a cutoff of 600 eV or four k-points moved an element's in r²SCAN by under 1% on average. No larger cell was tried, and no second code has repeated a film.", "lab_check": "Against seven measured couplings of Zn, Ga and O in crystalline oxides and hydroxides, r²SCAN's median miss was 20%, which misses our bar of 15%, LAK's 20% and HSE06's 18%. r²SCAN's were 20 to 26% too small at three Ga, 43% at the one Zn, and up to 17% too large at three O. With semicore potentials, which we tried afterwards, its median miss was 18%. We found none at In or H, or in a film.", "series": "Quadrupole couplings: oxygen vacancies in amorphous Ga–Zn oxide (Ga:Zn = 1:1)", "cell": {"name": "cell 2, site 115", "atoms_with_no_defect": "Ga36 Zn36 O90", "side_Å": 12.53, "film's_density_g/cm³": 5.17}, "charge": "+2", "metals_about_the_vacant_site_in_the_perfect_film": "Ga2Zn", "atoms_within_4_Å_of_the_defect_or_described_below,_by_their_numbers_in_this_cell,_xyz_in_Å": "the vacant site: 0.00 0.00 0.00; Ga 22: 1.13 -1.52 -0.20; O 136: -0.64 -1.49 -1.02; Ga 33: -1.33 -0.06 1.55; Zn 68: -0.47 1.93 -0.87; O 99: 0.05 -1.46 1.62; O 91: 2.29 -0.12 0.35; O 137: -1.66 1.56 0.70; O 154: 1.31 1.76 -1.59; O 145: -1.97 1.09 -1.96; O 90: -2.79 -1.00 0.79; Zn 52: -1.31 -0.61 -2.72; Ga 17: -2.07 -2.37 -0.27; O 130: 1.95 -1.69 -1.89; Zn 70: 3.02 1.05 -1.08; Ga 16: 2.71 0.90 1.82; O 126: -0.87 0.41 3.27; Zn 50: -3.30 1.06 -0.46; O 100: 1.66 2.33 2.15; O 106: 1.76 -3.25 0.26; Ga 34: -0.35 -3.27 2.07; Zn 64: 0.58 -0.79 3.77; O 114: -0.46 3.91 -0.67", "nuclei": [{"nucleus": "¹⁷O of atom 136", "is": "the most changed O within 4 Å", "neighbours_(and_how_many_O_each_metal_has)": "Ga at 1.84 Å (4 O), Ga at 1.96 Å (5 O), Zn at 2.02 Å (4 O)", "from_the_defect_Å": 1.92, "in_the_perfect_film": "Ga at 1.77 Å (4 O), Zn at 1.93 Å (4 O), Zn at 2.06 Å (4 O)", "moved_from_there_Å": 1.07, "in_the_perfect_film_in_r²SCAN": {"C_Q_MHz": -4.41, "η": 0.85}, "C_Q_MHz": {"r²SCAN": 5.43, "LAK": 5.17, "HSE06": 5.6}, "η": {"r²SCAN": 0.75, "LAK": 0.78, "HSE06": 0.75}}, {"nucleus": "⁷¹Ga of atom 33", "is": "the most changed metal within 4 Å", "neighbours": "O at 1.84, 1.86, 1.89 and 1.97 Å; nearest metal Zn at 3.02 Å", "from_the_defect_Å": 2.04, "in_the_perfect_film": "O at 1.82, 1.86, 1.90 and 1.91 Å; nearest metal Zn at 2.86 Å", "moved_from_there_Å": 0.32, "in_the_perfect_film_in_r²SCAN": {"C_Q_MHz": -16.6, "η": 0.44}, "C_Q_MHz": {"r²SCAN": 33.1, "LAK": 33.1, "HSE06": 34.1}, "η": {"r²SCAN": 0.3, "LAK": 0.29, "HSE06": 0.3}}], "other_atoms_within_4_Å": {"columns": "the atom (and its neighbours), its distance from the defect in Å, C_Q in MHz in the perfect film in r²SCAN, the same here in r²SCAN, LAK and HSE06, and η here in r²SCAN", "rows": ["Ga 22 (5 O) 1.90 12.6 5.5 5.4 5.7 0.23", "Zn 68 (4 O, was 5 O) 2.17 23.3 24.5 24.8 24.7 0.62", "O 99 (Ga3Zn, was Ga2Zn) 2.18 4.53 -3.33 -3.24 -3.44 0.47", "O 91 (Ga2Zn) 2.32 4.44 5.20 4.81 5.43 0.96", "O 137 (GaZn3) 2.39 3.35 -3.35 -3.26 -3.48 0.69", "O 154 (GaZn2) 2.71 4.35 4.77 4.39 4.98 0.68", "O 145 (Zn4) 2.98 -2.80 -2.33 -2.25 -2.38 0.42", "O 90 (Ga2Zn2, was Ga2Zn) 3.07 4.65 3.06 2.87 3.22 0.73", "Zn 52 (4 O) 3.08 -13.8 -24.2 -24.4 -25.0 0.90", "Ga 17 (4 O) 3.16 -16.7 -14.0 -14.1 -14.8 0.67", "O 130 (Ga2Zn) 3.20 5.72 5.22 4.86 5.40 0.37", "Zn 70 (4 O) 3.38 17.1 -17.6 -17.9 -18.3 0.65", "Ga 16 (4 O) 3.38 -21.2 -14.5 -14.5 -15.2 0.92", "O 126 (GaZn3) 3.41 2.89 2.52 2.40 2.61 0.88", "Zn 50 (4 O, was 3 O) 3.50 43.9 -31.6 -31.8 -33.3 0.96", "O 100 (GaZn2) 3.58 4.29 4.32 3.99 4.49 0.36", "O 106 (Ga3) 3.70 6.07 6.00 5.75 6.13 0.20", "Ga 34 (4 O) 3.89 -7.3 12.3 12.3 12.8 0.70", "Zn 64 (4 O) 3.89 -22.5 27.7 28.4 28.0 0.64", "O 114 (GaZn2) 3.99 4.24 -3.74 -3.65 -3.85 0.85"]}, "run_times": ["r²SCAN ground state, with core levels and field gradients, in VASP, 2 runs (161 to 162 atoms): 400 to 442 s each on 16 vCPUs (Intel Xeon).", "LAK ground state, with core levels and field gradients, in VASP (161 atoms): 468 s on 16 vCPUs (Intel Xeon).", "HSE06 ground state, with core levels and field gradients, in VASP (161 atoms): 3,626 s on 16 vCPUs (AMD EPYC)."]}